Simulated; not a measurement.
{"material": "amorphous Si₀.₈La₀.₂O₁.₁₆N₀.₅ on Si", "family": "amorphous insulators on silicon, germanium and other cubic channels", "design": {"channel": "Si", "host": "Si", "guest": "La", "share": 0.2, "nitrogen": 0.3}, "what": "one cell of amorphous Si₀.₈La₀.₂O₁.₁₆N₀.₅", "formula": "La9N21O50Si34", "method": "Quenched from the melt with the learned potential PET-MAD, which also gave the vibrations, and relaxed with its cell in r²SCAN (our DFT code). The gap with vibrations is from one snapshot, so its difference from the gap at rest is noisy. A gap is at Γ. It passes over one filled level for every 20 anions, and up to as many empty ones that are spread over fewer than ten atoms. The optical permittivity is from r²SCAN in VASP.", "check_against_measurements": {"summary": "This method failed its check, against internal photoemission from one group on 12 channels and photoemission from seven groups on silicon. Between channels, a change in the insulator's conduction edge over the channel's valence edge was 0.68 eV off (root mean square), where 0.5 was allowed and predicting no change gives 0.70. A change of insulator was 0.69 eV off for electrons, against 0.64, and 0.87 for holes, against 0.92. Without silica, both were about twice as far off as predicting no change. Against internal photoemission, the conduction edges of insulators other than silica lay 0.5 eV too low on silicon, on average, and 0.5 eV too high on germanium. Barriers for holes were 0.7 eV too high on average, and Al₂O₃'s and HfO₂'s on silicon 0.9 to 2.3 eV too high. Nine of the alloy channels weren't compared, SiGe among them. The channel's gap, which the barrier for electrons subtracts, is unchecked, as are the density, the permittivity and the bonds.", "properties": {}}, "caveats": ["By our own rule, a cell is partly crystallised if its cations' strongest Bragg peak is over half a perfect crystal's. Glassy ones have 0.15 to 0.4 of it, and some lie between.", "The hybrid's gaps of these glasses can miss those of real films by about 2 eV either way. Silica's is 9.9 eV against a measured 8.9 (Afanas'ev and Stesmans, 2000)."], "quench_ps": 13.8, "partly_crystallised": false, "density_g_cm3": 3.242, "optical_permittivity_zz": 2.896, "gap_ev": {"r2scan": 3.724, "hse06": 4.663, "dielectric_dependent_pbe0": 6.233, "dielectric_dependent_pbe0_with_vibrations": 6.008}, "cations": {"La": {"anions_around": 6.556, "median_bond_angstrom": 2.62}, "Si": {"anions_around": 4.0, "median_bond_angstrom": 1.663}}, "largest_force_left_ev_angstrom": 0.043, "structure_from_learned_potential": {"lattice_angstrom": [[11.961, 0.0, 0.0], [0.0, 11.961, 0.0], [0.0, 0.0, 11.961]], "sites_fractional": [["O", 0.7475, 0.1204, 0.62], ["La", 0.6921, 0.3357, 0.357], ["N", 0.3204, 0.1939, 0.4686], ["O", 0.7693, 0.1084, 0.866], ["Si", 0.633, 0.5103, 0.1092], ["O", 0.5109, 0.026, 0.1903], ["Si", 0.6496, 0.8254, 0.4599], ["Si", 0.2314, 0.6419, 0.9845], ["Si", 0.0991, 0.5181, 0.2723], ["O", 0.1044, 0.6148, 0.9552], ["O", 0.8492, 0.3186, 0.2056], ["Si", 0.231, 0.2516, 0.5646], ["O", 0.2532, 0.9745, 0.6287], ["Si", 0.1444, 0.826, 0.412], ["O", 0.1758, 0.821, 0.2802], ["Si", 0.9893, 0.3265, 0.2164], ["Si", 0.8016, 0.8565, 0.2574], ["Si", 0.3016, 0.1305, 0.8098], ["N", 0.4321, 0.0747, 0.8379], ["Si", 0.7303, 0.5945, 0.5139], ["N", 0.3369, 0.6335, 0.8825], ["N", 0.0871, 0.4325, 0.7463], ["O", 0.5293, 0.6473, 0.7837], ["O", 0.6058, 0.5848, 0.2162], ["O", 0.4199, 0.8411, 0.8321], ["Si", 0.8369, 0.9202, 0.0683], ["O", 0.8737, 0.9355, 0.3374], ["N", 0.788, 0.8924, 0.9408], ["Si", 0.4931, 0.9515, 0.8591], ["N", 0.6289, 0.9185, 0.8035], ["O", 0.7995, 0.27, 0.0053], ["Si", 0.9794, 0.6242, 0.4758], ["O", 0.6898, 0.7045, 0.9024], ["N", 0.0192, 0.5336, 0.5791], ["O", 0.2639, 0.1956, 0.6888], ["N", 0.5408, 0.5667, 0.0044], ["N", 0.776, 0.5051, 0.0672], ["Si", 0.2951, 0.6758, 0.5634], ["Si", 0.9677, 0.9986, 0.4106], ["O", 0.3004, 0.5427, 0.0584], ["O", 0.1874, 0.0575, 0.8378], ["Si", 0.4034, 0.5301, 0.9688], ["Si", 0.8126, 0.2423, 0.6246], ["O", 0.3171, 0.1111, 0.1052], ["La", 0.8032, 0.7453, 0.6983], ["La", 0.1353, 0.1713, 0.9967], ["Si", 0.2991, 0.4628, 0.4396], ["N", 0.8494, 0.6654, 0.5079], ["O", 0.6533, 0.1083, 0.0488], ["O", 0.8715, 0.0552, 0.0583], ["N", 0.5547, 0.9039, 0.9995], ["La", 0.4953, 0.6529, 0.3462], ["O", 0.0581, 0.2175, 0.1716], ["O", 0.7255, 0.5455, 0.6446], ["Si", 0.9832, 0.3353, 0.7843], ["La", 0.3772, 0.9773, 0.5063], ["O", 0.5241, 0.8583, 0.4346], ["O", 0.7171, 0.3238, 0.6804], ["N", 0.0344, 0.4484, 0.1675], ["La", 0.0929, 0.0395, 0.6644], ["La", 0.4586, 0.2432, 0.0003], ["N", 0.3497, 0.5881, 0.4712], ["Si", 0.3893, 0.0826, 0.2151], ["Si", 0.9781, 0.5323, 0.7194], ["N", 0.881, 0.814, 0.1483], ["O", 0.7091, 0.7997, 0.3368], ["O", 0.9263, 0.234, 0.7046], ["O", 0.2097, 0.606, 0.6436], ["O", 0.5526, 0.2287, 0.4265], ["O", 0.0516, 0.7407, 0.461], ["Si", 0.8013, 0.9987, 0.6035], ["N", 0.1006, 0.9607, 0.4251], ["Si", 0.4252, 0.2546, 0.3947], ["Si", 0.2342, 0.7291, 0.1981], ["N", 0.8816, 0.4402, 0.7747], ["O", 0.3771, 0.7322, 0.6568], ["O", 0.9466, 0.6548, 0.7659], ["O", 0.6409, 0.704, 0.5244], ["O", 0.421, 0.4038, 0.9286], ["Si", 0.9798, 0.2439, 0.4542], ["O", 0.3261, 0.014, 0.311], ["Si", 0.7466, 0.4441, 0.7349], ["La", 0.9555, 0.6076, 0.068], ["O", 0.4052, 0.3905, 0.3907], ["Si", 0.7609, 0.9796, 0.8258], ["N", 0.0977, 0.2063, 0.5283], ["Si", 0.6572, 0.8362, 0.923], ["O", 0.9659, 0.1282, 0.3692], ["O", 0.4093, 0.2114, 0.2623], ["N", 0.6287, 0.364, 0.1409], ["O", 0.6665, 0.4827, 0.8365], ["Si", 0.7668, 0.3665, 0.099], ["O", 0.7182, 0.9388, 0.1627], ["O", 0.9999, 0.5613, 0.3569], ["Si", 0.1484, 0.4834, 0.6268], ["O", 0.0206, 0.3249, 0.3516], ["O", 0.7189, 0.9112, 0.5386], ["O", 0.9176, 0.006, 0.5362], ["N", 0.8516, 0.2802, 0.4963], ["Si", 0.6021, 0.9905, 0.1009], ["O", 0.1377, 0.6308, 0.2056], ["N", 0.2366, 0.3967, 0.5548], ["La", 0.1706, 0.1396, 0.3281], ["O", 0.0176, 0.2699, 0.8947], ["O", 0.2926, 0.23, 0.904], ["Si", 0.6058, 0.5938, 0.8831], ["O", 0.2554, 0.7912, 0.4897], ["O", 0.6765, 0.5081, 0.4295], ["N", 0.8477, 0.9435, 0.7237], ["Si", 0.4079, 0.7126, 0.7882], ["O", 0.2057, 0.4645, 0.3378], ["O", 0.2332, 0.756, 0.0637], ["Si", 0.7784, 0.1395, 0.9972], ["O", 0.3568, 0.7044, 0.24]]}, "structure_after_r2scan": {"lattice_angstrom": [[11.637, 0.292, -0.2], [0.292, 11.909, 0.426], [-0.2, 0.426, 12.22]], "sites_fractional": [["O", 0.756, 0.127, 0.6139], ["La", 0.6848, 0.3582, 0.3486], ["N", 0.3339, 0.1837, 0.4808], ["O", 0.779, 0.1031, 0.8636], ["Si", 0.6197, 0.4968, 0.1087], ["O", 0.5103, 0.0239, 0.1795], ["Si", 0.6492, 0.8376, 0.4579], ["Si", 0.2202, 0.6599, 0.9771], ["Si", 0.0876, 0.5261, 0.2745], ["O", 0.0882, 0.6421, 0.9491], ["O", 0.8479, 0.3109, 0.201], ["Si", 0.238, 0.2439, 0.5664], ["O", 0.2316, 0.9564, 0.6336], ["Si", 0.144, 0.8254, 0.3967], ["O", 0.1785, 0.8219, 0.2692], ["Si", 0.9885, 0.3299, 0.2154], ["Si", 0.8079, 0.8594, 0.2656], ["Si", 0.3011, 0.1323, 0.821], ["N", 0.4385, 0.0808, 0.8516], ["Si", 0.7251, 0.6016, 0.5194], ["N", 0.3274, 0.6539, 0.8779], ["N", 0.0962, 0.4227, 0.7431], ["O", 0.5335, 0.6579, 0.7927], ["O", 0.5956, 0.5418, 0.2276], ["O", 0.42, 0.8552, 0.815], ["Si", 0.8457, 0.9136, 0.0758], ["O", 0.8659, 0.9505, 0.3364], ["N", 0.8034, 0.883, 0.9492], ["Si", 0.4983, 0.952, 0.8614], ["N", 0.6374, 0.9161, 0.8091], ["O", 0.7976, 0.2644, 0.0007], ["Si", 0.976, 0.6272, 0.4693], ["O", 0.7012, 0.6956, 0.9148], ["N", 0.028, 0.5344, 0.574], ["O", 0.2638, 0.1876, 0.6944], ["N", 0.5328, 0.5688, 0.0045], ["N", 0.7635, 0.4974, 0.0665], ["Si", 0.306, 0.6683, 0.5609], ["Si", 0.9653, 0.0044, 0.4097], ["O", 0.2891, 0.549, 0.0475], ["O", 0.1935, 0.0512, 0.8495], ["Si", 0.3932, 0.5384, 0.9614], ["Si", 0.8152, 0.2503, 0.6224], ["O", 0.3107, 0.1236, 0.1205], ["La", 0.7918, 0.7466, 0.6956], ["La", 0.1337, 0.1481, 0.009], ["Si", 0.306, 0.4628, 0.4426], ["N", 0.8451, 0.6693, 0.5081], ["O", 0.6507, 0.1024, 0.0339], ["O", 0.8792, 0.0477, 0.0587], ["N", 0.5601, 0.8943, 0.9996], ["La", 0.4997, 0.6557, 0.3424], ["O", 0.0634, 0.2241, 0.1721], ["O", 0.7177, 0.5509, 0.6485], ["Si", 0.9912, 0.3293, 0.7834], ["La", 0.3659, 0.9623, 0.5208], ["O", 0.5217, 0.8783, 0.4244], ["O", 0.7181, 0.3267, 0.6845], ["N", 0.0262, 0.4576, 0.1724], ["La", 0.0847, 0.0428, 0.6835], ["La", 0.4549, 0.2486, 0.0031], ["N", 0.3671, 0.5817, 0.4753], ["Si", 0.3923, 0.0811, 0.2259], ["Si", 0.9824, 0.5281, 0.7088], ["N", 0.8912, 0.8089, 0.1673], ["O", 0.711, 0.8054, 0.3419], ["O", 0.9346, 0.2329, 0.7038], ["O", 0.2253, 0.5942, 0.641], ["O", 0.5711, 0.2325, 0.4295], ["O", 0.0483, 0.7408, 0.4408], ["Si", 0.8059, 0.0007, 0.6027], ["N", 0.1019, 0.9617, 0.4054], ["Si", 0.4353, 0.2465, 0.4032], ["Si", 0.2254, 0.7271, 0.1901], ["N", 0.8867, 0.4385, 0.7697], ["O", 0.3796, 0.7362, 0.651], ["O", 0.9482, 0.6513, 0.7477], ["O", 0.6344, 0.7165, 0.5287], ["O", 0.4118, 0.4147, 0.9206], ["Si", 0.9791, 0.25, 0.455], ["O", 0.3306, 0.0078, 0.3188], ["Si", 0.7451, 0.4441, 0.7381], ["La", 0.9402, 0.6132, 0.0619], ["O", 0.4051, 0.3836, 0.3884], ["Si", 0.7717, 0.9745, 0.828], ["N", 0.1028, 0.2029, 0.5279], ["Si", 0.6696, 0.8296, 0.9301], ["O", 0.9552, 0.1387, 0.3772], ["O", 0.417, 0.2016, 0.2776], ["N", 0.6186, 0.3484, 0.1256], ["O", 0.6694, 0.4807, 0.8407], ["Si", 0.7603, 0.3548, 0.0921], ["O", 0.7211, 0.936, 0.1595], ["O", 0.9839, 0.5654, 0.3539], ["Si", 0.1598, 0.4758, 0.6266], ["O", 0.0234, 0.3259, 0.3483], ["O", 0.7186, 0.9172, 0.54], ["O", 0.9237, 0.9945, 0.5362], ["N", 0.8521, 0.2987, 0.4975], ["Si", 0.5999, 0.986, 0.0926], ["O", 0.1219, 0.6384, 0.1993], ["N", 0.2469, 0.3896, 0.5553], ["La", 0.1733, 0.1451, 0.3351], ["O", 0.0179, 0.2583, 0.8968], ["O", 0.2814, 0.2285, 0.9086], ["Si", 0.6116, 0.5912, 0.8925], ["O", 0.2573, 0.7835, 0.4798], ["O", 0.6655, 0.5233, 0.438], ["N", 0.8539, 0.9408, 0.7256], ["Si", 0.4063, 0.7255, 0.7843], ["O", 0.2019, 0.4812, 0.3473], ["O", 0.2241, 0.7662, 0.0585], ["Si", 0.7799, 0.1345, 0.9904], ["O", 0.3513, 0.6838, 0.2311]]}, "run_times": ["r²SCAN and HSE06 on the channel's crystal in our DFT code (8 atoms): 26 s on 16 vCPUs (Intel Xeon).", "melt, quench and vibrations of the glass with PET-MAD, 6 runs (114 atoms): 2,198 to 2,307 s each on 4 vCPUs (AMD EPYC).", "r²SCAN relaxation of the glass in our DFT code, 6 runs (114 atoms): 199 to 964 s each on 16 vCPUs (AMD EPYC, Intel Xeon).", "levels of the glass in our DFT code, once with HSE06 and twice with dielectric-dependent PBE0, 6 runs (114 atoms): 216 to 518 s each on 16 vCPUs (AMD EPYC, Intel Xeon).", "melt and quench of the insulator on the channel with PET-MAD, 10 runs (232 atoms): 568 to 1,410 s each on 16 vCPUs (AMD EPYC, Intel Xeon).", "r²SCAN relaxation of the stack in our DFT code, 10 runs (232 atoms): 103 to 299 s each on 16 vCPUs (AMD EPYC, Intel Xeon)."]}